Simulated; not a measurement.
{"film": "amorphous In–Hf oxide (In:Hf = 5:1)", "defect": "an oxygen vacancy", "series": "Oxygen vacancies in amorphous In–Hf oxide (In:Hf = 5:1), from site to site", "method": "Plane-wave PAW DFT in our DFT code, at the one k-point (¼, ¼, ¼) and at the film's own fixed lattice. r²SCAN found the structures, with the middle of a smooth cutoff at 330 eV in the searches and then at 540 eV. HSE06, DD-PBE0 and HISS are single points at those structures, at 510 eV. DD-PBE0 has 1/ε∞ = 0.243 of exact exchange, by the film's calculated ε∞, and HISS is a double range-separated hybrid. An even number of electrons was relaxed without spin, and then tested for a lower magnetic state in r²SCAN, but in the hybrids only at saddles with a narrow gap. \"HSE06, relaxed\" is no single point, but has each structure converged again in HSE06. At each charge DFT relaxed starting structures about the site, and for a full shell that stayed there a learned potential proposed more. The lowest form at the site was taken, which needn't be the lowest in the cell. Where hops were searched, it then settled, step by step, into any lower minimum that it reaches with its electrons kept, either over less than 0.2 eV or, if that minimum is no hop away, by a way no higher than its lowest hop. Values are for the settled form unless they say otherwise. A vacancy lies at that O site of the perfect film which is left over when all O are matched to those by the least movement, so it can move while trapped electrons stay on some of the same metals. An ionised one often settles at another site, and its main level then includes that move. Annealing, which wasn't done, would let an ionised one find lower sites and the glass close up further about it, and so raise its levels. Where no other start held two electrons, some moved metals or an O by 1 to 3 Å to make room for them, and how fast such a form arises is unknown. A formation energy has the Fermi level at the conduction edge, counts O from ½O₂ and H from ½H₂ at rest, and has Kumagai and Oba's correction for a charge's images. A level (q/q′) is the Fermi level at which those charges tie. Levels are counted from the same method's conduction edge in the perfect cell, with its atoms at rest, so a negative one is in the gap and a positive one in the band. That edge is at Γ, from a 2×2×2 mesh. Electrons that spread over more than a quarter of the atoms are the band's, and give no value. Atoms' shares and charges, lengths and harmonic wavenumbers are r²SCAN's. A free energy adds the ideal gas and three modes for each atom that comes or goes, and no other change in the film's vibrations or edges. To see whether the glass itself had relaxed, each full shell's form was undone, with any missing O put back in the best of up to 25 holes. A form one hop away wasn't, and may include such a gain. It's the end of one of the lowest few hops, and others may end lower. A metal counts as bonded to O and to H within 2.65 and 2.45 Å for In and 2.75 and 2.45 Å for Hf. A bond to O is broken or made if it passes that by 0.15 Å on both sides. Coordinates are in Å from the O, the vacant site, the H or the middle of two H.", "film's_making": "The film is modelled by 6 cubic and periodic cells of 155 atoms, with no surface and no hydrogen of their own. They're fully oxidised (In at +3, Hf at +4), so no cation dopes them, and they have no carriers. A learned potential cooled each from a melt, at 30 K/ps from 1,900 to 700 K, at no pressure. Its cations began mixed at random, and cells so small can't show whether they would separate. 5 more of this film's cells were dropped for beginning to crystallise. r²SCAN relaxed the cells to zero pressure, though a cube keeps a shear stress, mostly of 1 to 2 GPa, and aged them: it put a vacancy (neutral, and +2) or a proton at each O, or a hydride beside each metal atom, relaxed, undid that and relaxed again, and kept forms that were over 0.04 eV lower with no O–O or metal–metal bond. A wider search can still find lower ones. A sputtered or ALD film isn't made so, and its structure may differ.", "known_errors": "A random sample of defects was repeated, across some tens of amorphous oxides of In or Sn with various other cations. At the same structures, 34 r²SCAN levels differed in VASP by 0.03 eV, and 70 formation energies by 0.05 (root mean squares; 2 and 4% of the gap). From each method's conduction edge, 136 levels lay on average 0.53 eV higher in r²SCAN than in the RPA with G₀W₀'s edge, and 0.38 higher in HSE06 (20 and 14% of G₀W₀'s gap). DD-PBE0's and HISS's differed from the RPA's by 2 and 4% of it (root mean squares), though their gaps are 19 and 23% wider. None of those was a one-electron level, or that of a hydroxyl's own search. The following tests are of the same methods in amorphous In–Ga–Zn oxides, and not in this film. At 34 sites r²SCAN's search was repeated with twice the effort and another seed. Of their 60 forms, 49 kept their energy within 0.05 eV. Seven came out lower, by up to 0.4 eV (about 30% of r²SCAN's gap), and four higher, by up to 0.75. Forms in five compositions were relaxed again in cells eight times as large, in r²SCAN at the lower cutoff and with no new search. Some bare vacancies then gave their electrons to the band, and fell by 0.4 to 1.5 eV (30% of r²SCAN's gap or more), so the small cell can hold forms that a film wouldn't. They were all three neutral ones whose filled level lay within 0.3 eV of the conduction edge, three of 13 from there to 0.7, and seven of nine at +1 within 0.6, but none of 13 deeper forms. With electrons kept at the defect, 39 levels moved by 0.05 eV (root mean square; 4% of that gap), and 81 formation energies by 0.06, but 20 others, in which more than five atoms move over 0.5 Å, by 0.18 (15%). Where the ionised vacancy barely stays at its site, how far it settles depends on the search. ", "lab_check": "Nothing that this method gives for defects in this film has been checked against measurements. Against six measured amorphous oxides with Sn or Mg, HSE06's gaps were on average 31% too narrow, and HISS's and DD-PBE0's 12 and 15% off (root mean squares). What follows is of the same method in oxides of In, Ga and Zn alone. We found no measured thermodynamic level or formation energy of this defect in an amorphous film, so those and their trends with composition are unchecked. In crystalline ZnO, each method makes the vacancy deep, with no stable +1 charge, as is observed. Its filled level's depth there was 32% (1.0 eV) less than its absorption peak's energy in HSE06, which misses our bar of 0.8 eV, and 9 to 11% less in DD-PBE0 and HISS. With no bar set, 53 neutral vacancies' filled levels in amorphous InGaZnO₄ were compared with the mean optical depths of states in two sorts of transistor, which were put down to vacancies only by comparison with DFT. On average HSE06's were 17 and 31% too shallow, DD-PBE0's 36 and 13% too deep, and HISS's within 15%. HSE06's gap of amorphous InGaZnO₄ is 21% under measured ones, and DD-PBE0's and HISS's are 8 to 9% over.", "cell": {"atoms": "In50 Hf10 O95", "side_Å": 12.62, "film's_density_g/cm³": 7.47}, "site": "cell 3, site 151 (In4), an O that was chosen at random, apart from its cell's others", "that_O_in_the_perfect_film": {"its_metals_(and_how_many_O_each_has)": "In at 2.07 Å (5 O), In at 2.10 Å (6 O), In at 2.14 Å (6 O), In at 2.31 Å (6 O)", "Bader_charge_e": -1.3, "electron's_potential_energy_over_the_mean_at_O_eV": -0.28, "atoms_within_3.5_Å_xyz": "O 0.00 0.00 0.00; In 1.09 1.57 0.79; In 1.04 -1.80 -0.29; In -1.94 -0.64 0.61; In -0.41 0.38 -2.24; O 0.87 1.95 -1.45; O -0.96 -2.57 0.22; O -2.24 -0.67 -1.52; O 1.92 -1.31 1.76; O 0.20 -1.79 -2.31; O -1.51 0.02 2.57; O 2.66 -0.75 -1.66; O -0.34 2.95 1.30; O 0.93 0.99 2.96; O -3.00 1.53 0.01; Hf 0.33 -1.14 3.19"}, "cell's_gap_eV": {"r²SCAN": 1.57, "HSE06": 2.5, "DD-PBE0": 3.13, "HISS": 3.4, "HSE06, relaxed": 2.55}, "calculated_static_permittivity_in_the_correction": 18.2, "charges": [{"charge": "+2", "starting_structures": "29, of which 10 went to another place or bonding", "has_settled_at_another_O_site": {"its_metals_(and_how_many_O_each_has)": "Hf at 2.11 Å (6 O), Hf at 2.15 Å (6 O), In at 2.28 Å (6 O)", "Bader_charge_e": -1.38, "electron's_potential_energy_over_the_mean_at_O_eV": 0.13}, "from_the_chosen_site_Å": 2.91, "film's_change": {"furthest_move": "O by 1.87 Å", "move_over_0.5_Å": "9 O, 1 In and 1 Hf", "bonds_broken": "3 In–O and 3 Hf–O", "bonds_made": "7 In–O and 2 Hf–O"}, "atoms_within_3.5_Å_xyz": "O 0.27 0.12 1.85; O -1.46 0.79 -0.90; Hf -1.66 0.28 1.24; Hf 2.36 -0.11 0.88; O -1.51 -1.82 0.96; In -1.00 -0.58 -2.41; O 1.86 -1.95 0.39; O -1.07 2.35 1.25; In 0.08 -2.96 0.12; O 0.27 -2.16 -2.07; O 2.77 0.08 -1.23; O 2.23 1.95 0.88; In -0.89 2.82 -1.00", "formation_energy_eV": {"r²SCAN": 2.21, "HSE06": 2.24, "DD-PBE0": 2.83, "HISS": 3.22, "HSE06, relaxed": 2.3}, "of_which_the_images'_correction_in_r²SCAN_eV": 0.28, "formation_energy_at_the_chosen_site,_before_it_settles_eV": {"r²SCAN": 3.23, "HSE06": 3.29, "DD-PBE0": 3.88, "HISS": 4.37, "HSE06, relaxed": 3.36}}, {"charge": "+1", "starting_structures": "6, of which 5 gave electrons to the conduction band", "trapped_electrons": {"of_the_highest_filled_level": "In with 4 O has 18% (and gains 0.34 e), In with 5 O has 14% (and gains 0.25 e)", "closest_of_those_metals": "In–In at 3.08 Å, against 3.33 in the perfect film"}, "film's_change": {"furthest_move": "In by 1.06 Å", "move_over_0.5_Å": "4 In and 7 O", "bonds_broken": "13 In–O", "bonds_made": "9 In–O"}, "trapped_electrons'_Kohn–Sham_level_eV": {"r²SCAN": -0.24, "HSE06": -0.65, "DD-PBE0": -1.25, "HISS": -1.12}, "formation_energy_eV": {"r²SCAN": 3.87, "HSE06": 3.68, "DD-PBE0": 3.99, "HISS": 4.37}, "of_which_the_images'_correction_in_r²SCAN_eV": 0.01}, {"charge": "0", "starting_structures": "32, of which 4 gave electrons to the conduction band", "trapped_electrons": {"of_the_highest_filled_level": "In with 4 O has 20% (and gains 0.65 e), In with 5 O has 14% (and gains 0.46 e)", "closest_of_those_metals": "In–In at 2.87 Å, against 3.54 in the perfect film"}, "film's_change": {"furthest_move": "In by 0.50 Å", "bonds_broken": "1 In–O"}, "atoms_within_3.5_Å_xyz": "In 0.90 1.22 0.63; In 1.04 -1.50 -0.29; In -1.97 -0.59 0.60; O 0.74 1.78 -1.56; O -0.94 -2.44 0.21; O -2.09 -0.55 -1.53; In -0.44 0.37 -2.75; O 0.25 -1.66 -2.34; O -1.50 -0.02 2.54; O -0.32 2.79 1.25; O 1.97 -1.44 1.98; O 2.76 -0.70 -1.71; O 0.89 0.91 3.08; O -3.00 1.51 0.04; O 2.89 1.80 0.01; Hf 0.32 -1.15 3.27", "trapped_electrons'_Kohn–Sham_level_eV": {"r²SCAN": -0.97, "HSE06": -1.52, "DD-PBE0": -2.15, "HISS": -2.08, "HSE06, relaxed": -1.68}, "formation_energy_eV": {"r²SCAN": 3.4, "HSE06": 3.08, "DD-PBE0": 3.09, "HISS": 3.49, "HSE06, relaxed": 3.05}}], "level_(+2/0)_from_the_conduction_edge_eV": {"r²SCAN": 0.6, "HSE06": 0.42, "DD-PBE0": 0.13, "HISS": 0.14, "HSE06, relaxed": 0.37}, "stable_charge_at_the_conduction_edge,_before_any_hop": {"r²SCAN": "+2", "HSE06": "+2", "DD-PBE0": "+2", "HISS": "+2", "HSE06, relaxed": "+2"}, "those_methods_agree_on_it": true, "levels_with_every_charge_at_the_chosen_site_eV": {"(+2/0)": {"r²SCAN": 0.09, "HSE06": -0.1, "DD-PBE0": -0.39, "HISS": -0.44, "HSE06, relaxed": -0.15}, "(+2/+1)": {"r²SCAN": 0.64, "HSE06": 0.39, "DD-PBE0": 0.11, "HISS": 0.0}, "(+1/0)": {"r²SCAN": -0.46, "HSE06": -0.6, "DD-PBE0": -0.9, "HISS": -0.88}}, "correlation_energy_U_there,_the_second_electron's_level_less_the_first's_eV": {"r²SCAN": -1.1, "HSE06": -0.99, "DD-PBE0": -1.01, "HISS": -0.88}, "notes": ["At charge +2, the film doesn't go back once the defect is undone, but in r²SCAN stays 0.18 eV over where it began.", "At charge +1, in r²SCAN, the highest filled level lies over the conduction edge or within 0.6 eV of it, so in a larger cell the band may take its electrons.", "At charge +1, relaxing in HSE06 led to another structure, with a move of 0.6 Å, so that has no value."], "note_on_the_runs": "A run of rough relaxations has up to four, with the time of all and the steps of the longest.", "run_times": ["rough r²SCAN relaxations of a search, in our DFT code, 46 runs (154 to 155 atoms): 65 to 1,362 s each on 4 vCPUs (AMD EPYC, AMD EPYC 9755, Intel Xeon).", "relaxations with a learned potential, and not DFT, 2 runs (154 atoms): 6 s each on one shared H100.", "r²SCAN relaxation and single point, in our DFT code, 6 runs (154 to 155 atoms): 197 to 1,519 s each on 8 vCPUs (AMD EPYC, AMD EPYC 9755, Intel Xeon).", "single points in HSE06, DD-PBE0, HISS, with the search for lower states, in our DFT code, 5 runs (154 to 155 atoms): 43 to 157 s each on one H100.", "HSE06 relaxation and single point, in our DFT code, 5 runs (154 to 155 atoms): 22 to 66 s each on one H100.", "the molecule O₂ in each method, in our DFT code (2 atoms): 53 s on one H200.", "r²SCAN force constants by finite differences, in our DFT code (155 atoms): 183 s on 8 vCPUs (AMD EPYC).", "single points in r²SCAN, HSE06, DD-PBE0, HISS, with the search for lower states, in our DFT code (155 atoms): 122 s on one H100.", "single points in HSE06, with the search for lower states, in our DFT code (155 atoms): 38 s on one H100."]}